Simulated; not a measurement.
{"formula": "LiInP2O7", "space_group": "P2_1", "property": "spin–orbit splittings at the band edges", "method": {"name": "r²SCAN with spin–orbit coupling", "program": "dft", "known_error": "In our tests on 11 semiconductors with no atom heavier than tellurium, r²SCAN's split-off energies were typically 5% under the measured ones (in Carrier and Wei, arXiv:cond-mat/0403409), while its gaps are usually too narrow, and its spin splittings have had only one test against measurement (Sakano et al., arXiv:1205.3005)."}, "notes": ["The bands, and so the gap, were made self-consistent with spin–orbit coupling, with no atom moved.", "Coordinates of k are in the reciprocal axes of the conventional cell.", "The remaining notes are on the crystal's structure and ground state.", "The gap in r²SCAN is typically 20 to 30% too narrow, by our tests."], "values": {"r²SCAN_gap_without_the_coupling_eV": 5.02, "r²SCAN_gap_with_the_coupling_eV": 5.02, "valence_top_at": "near k = (0, 0.17, 0.5)", "conduction_bottom_at": "Γ", "valence_spin_splitting_meV": 1, "conduction_spin_splitting_meV": 0, "conduction_spin_splitting_coefficient_α_eV_Å": "under 0.05"}, "structure": {"cell": {"a": 4.915, "b": 8.461, "c": 7.098, "beta": 109.65}, "sites": [["Li", "2a", 0.1883, 0, 0.1676], ["In", "2a", 0.2165, 0.3579, 0.2326], ["P", "2a", 0.2012, 0.0706, 0.5776], ["P", "2a", 0.4039, 0.6771, 0.0314], ["O", "2a", 0.0682, 0.5444, 0.3697], ["O", "2a", 0.1377, 0.1524, 0.3766], ["O", "2a", 0.2101, 0.8226, 0.9934], ["O", "2a", 0.2336, 0.5234, 0.0047], ["O", "2a", 0.3658, 0.9183, 0.5802], ["O", "2a", 0.3915, 0.1751, 0.0885], ["O", "2a", 0.4051, 0.1939, 0.7365]], "relaxed_in": "r²SCAN", "starting_structure": "a calculated one from the Materials Project"}, "ground_state": {"method": "r²SCAN", "program": "dft", "energy_above_hull_meV_per_atom": 0, "magnetic_order": "none"}, "notes_on_the_results": {"notes": ["Without the coupling, neither edge is a threefold level that lies clear of the other bands, so no split-off energy is given.", "Spins at the valence edge: the band's two branches lie 1.0 meV apart. The edge lies 0.124 Å⁻¹ from the zone-boundary point k = (0, 0, 0.5), where time reversal makes them meet, and 2.6 meV higher than the band there. That is more than the splitting, so the edge has been moved by something else, and no linear coefficient describes it.", "Spins at the conduction edge: the band's two branches lie within 1 meV of each other. Near Γ they have no splitting that is linear in k, or one with a coefficient under 0.05 eV Å. The fit gives about 0.005, which is too small to be resolved here."]}, "run_times": {"this_property": ["r²SCAN+SOC single point with band energies (22 atoms, 40 k-points, with a search for the band edges over many further k-points): 71 s on 16 vCPUs (AMD EPYC)."]}}